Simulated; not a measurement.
{"formula": "HfBi", "space_group": "Cmcm", "property": "orbital make-up of the electronic states", "method": {"name": "r²SCAN, with Löwdin's projections of the states", "program": "our DFT code", "known_error": "In our tests on 61 crystals, our DFT code and VASP agreed within 0.05 eV on a centre and 1 point on a share nine times in ten, but another choice of orbitals often changes a share by 10 to 60% of itself, and typically moves a centre by 0.1 eV, or by 0.3 for an early metal's d and 0.7 for a metal's p."}, "notes": ["Our DFT code projects the states on free atoms' orbitals, made orthogonal by Löwdin's method, and our own script averages over energy, so counts and shares are approximate.", "A shell's centre is the mean energy of the middle 80% of its filled states, over all its element's atoms, and its marks are the means around their 10% and 90% points. Its count includes its share of the bonds, so a formally empty shell has one too.", "Energies are from the Fermi level, and states are counted down to −17 eV. A shell may have gaps between its marks, so its centre is a mean and needn't be a level. Weight in a distant band can pull a mark far out, and the centre too.", "Densities of states are of both spins, and are converged to about 5%, except beside narrow peaks and in dips. Those at the Fermi level are averaged over about 0.1 eV, so beside a steep edge they take in its tail.", "The rest of the states lies in shells that aren't named, such as most elements' outer s, or in no orbital, as between the atoms. Most metals' empty p shells aren't projected on, so their neighbours' counts and shares take in part of that weight.", "These states are calculated without spin–orbit coupling, which would split Bi 6p and Hf 5d."], "caution": "The crystal's structure or ground state is in some doubt; see the notes after the results.", "values": {"filled_shells": {"Hf 5d": {"electrons_per_atom": 3.1, "centre_eV": -1.86, "lower_mark_eV": -6.7, "upper_mark_eV": -0.3}, "Bi 6s": {"electrons_per_atom": 1.6, "centre_eV": -11.29, "lower_mark_eV": -12.5, "upper_mark_eV": -7.6}, "Bi 6p": {"electrons_per_atom": 3.5, "centre_eV": -3.07, "lower_mark_eV": -5.5, "upper_mark_eV": -1.0}}, "states_at_the_fermi_level_per_eV_per_atom": 0.49, "mean_states_per_eV_per_atom_in_ranges_from_the_fermi_level": {"−1.5 to 0 eV": 0.76, "−0.3 to 0 eV": 0.77, "0 to 0.3 eV": 0.34, "0 to 1.5 eV": 0.43}, "shares_at_the_fermi_level_percent": {"Hf 5d": 79, "Bi 6p": 16, "Bi 6s": 1, "the rest": 4}, "states_at_the_fermi_level_per_eV_per_atom_of_its_element": {"Hf 5d": 0.77, "Bi 6s": 0.011, "Bi 6p": 0.16}}, "structure": {"cell": {"a": 3.823, "b": 10.807, "c": 14.308}, "sites": [["Hf", "4c", 0, 0.1011, 0.25], ["Hf", "8f", 0, 0.4288, 0.11], ["Bi", "4c", 0, 0.8173, 0.25], ["Bi", "8f", 0, 0.141, 0.0501]], "relaxed_in": "r²SCAN", "starting_structure": "a calculated one from the Materials Project"}, "ground_state": {"method": "r²SCAN", "program": "our DFT code", "energy_above_hull_meV_per_atom": 0, "magnetic_order": "none"}, "notes_on_the_results": {"notes": ["Within 1.5 eV of the Fermi level the density of states, per eV and atom and averaged over about 0.1 eV, is highest (0.97) at −0.80 eV. Within 1.5 eV of the Fermi level it is lowest (0.16) at +0.65 eV.", "The remaining notes are on the crystal's structure and ground state.", "Learned potentials relaxed some other structures of this formula and put them higher, and DFT didn't calculate them, so one may still be lower."]}, "run_times": {"this_property": ["Our DFT code, r²SCAN single point with density of states (12 atoms, 300 k-points, 1,620-point k-mesh for the density of states): 2.1 min on 16 vCPUs (Intel Xeon)."]}}